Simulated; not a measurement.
{"formula": "K2CrH2F8", "space_group": "P2_1/c", "property": "electronic permittivity and Born charges", "method": {"name": "HSE06 perturbation theory, with the ions held, on the structure from r²SCAN+U (U = 1 eV on Cr), in its magnetic order", "program": "dft", "known_error": "In our tests of HSE06 on 15 magnetic insulators, beside four in which it gave no value or didn't finish, the electronic permittivity was typically 6% from the measured one, and no crystal's mean error was much over 10%, except in two compounds of Eu, whose values were 20 and 51% too high, but no tested crystal was molecular or hydrogen-bonded."}, "notes": ["The indices and the reflectance, at normal incidence, hold well below the gap and above the vibrations, and the polarisability is by Clausius and Mossotti's relation. A single permittivity is a mean over directions, and the single index and the reflectance follow from the mean electronic permittivity. The principal indices are listed lowest first, and the birefringence is their spread.", "Tensors have x along a and y in the plane of a and b, and a Born tensor is that of the atom at its site's listed position, with a row for each direction of the field. An element's sites are numbered in the structure's order.", "The structure's stability wasn't tested in HSE06.", "The remaining notes are on the crystal's structure and ground state.", "In our tests on five chlorides and bromides, the gap in r²SCAN with a U was up to 1.5 eV too narrow. We have tested no fluoride, whose gap may be several eV too narrow.", "r²SCAN+U can choose the wrong magnetic order, or give one to a crystal that really has none."], "caution": "Some of these results are doubtful; see the notes after them.", "values": {"electronic_permittivity": 2.01, "refractive_index": 1.42, "principal_refractive_indices": [1.403, 1.411, 1.443], "birefringence": 0.039, "reflectance_below_the_gap": 0.03, "electronic_polarisability_Å3_per_formula_unit": 10.6, "electronic_permittivity_tensor": [[2.08, 0, 0.01], [0, 1.97, 0], [0.01, 0, 1.99]], "born_charges_e": [{"site": "K", "mean": 1.22, "tensor": [[1.25, 0.05, -0.03], [0.01, 1.2, -0.13], [0.02, -0.22, 1.21]]}, {"site": "Cr", "mean": 3.73, "tensor": [[4.07, -0.3, 0.09], [-0.17, 3.31, 0.11], [-0.07, 0.05, 3.81]]}, {"site": "H", "mean": 0.78, "tensor": [[1.0, -0.46, 0.08], [-0.71, 0.91, -0.11], [0.13, -0.12, 0.43]]}, {"site": "F1", "mean": -1.03, "tensor": [[-0.88, 0.03, -0.02], [0.06, -1.61, 0.18], [-0.01, 0.21, -0.6]]}, {"site": "F2", "mean": -1.01, "tensor": [[-0.97, 0, -0.55], [0.01, -0.6, -0.04], [-0.51, -0.02, -1.46]]}, {"site": "F3", "mean": -0.8, "tensor": [[-0.89, 0.23, -0.03], [0.37, -0.86, 0.08], [-0.07, 0.08, -0.64]]}, {"site": "F4", "mean": -1.03, "tensor": [[-1.55, -0.35, 0.51], [-0.34, -0.7, 0.16], [0.48, 0.15, -0.84]]}]}, "structure": {"cell": {"a": 5.223, "b": 7.996, "c": 8.448, "beta": 92.1}, "sites": [["K", "4e", 0.4249, 0.1864, 0.7094], ["Cr", "2a", 0, 0, 0], ["H", "4e", 0.1351, 0.6684, 0.0538], ["F", "4e", 0.0916, 0.2258, 0.9632], ["F", "4e", 0.1726, 0.005, 0.1888], ["F", "4e", 0.2973, 0.6087, 0.0623], ["F", "4e", 0.2848, 0.5675, 0.4059]], "relaxed_in": "r²SCAN+U (U = 1 eV on Cr)", "starting_structure": "a calculated one from the Materials Project"}, "ground_state": {"method": "r²SCAN+U", "program": "dft", "energy_above_hull_meV_per_atom": 0, "magnetic_order": "ferromagnetic", "kind_of_order_is_decided_in_this_method": false}, "notes_on_the_results": {"notes": ["Where the gap without exact exchange is narrow or closed, as it is here, HSE06's electronic permittivity can be far off.", "The remaining notes are on the crystal's structure and ground state.", "The magnetic order is undecided, since the lowest states are too close to rank with confidence."]}, "run_times": {"this_property": ["HSE06 single point (26 atoms, 24 k-points, spin-polarised): 8.5 min on 16 vCPUs (Intel Xeon).", "HSE06 DFPT permittivity and Born charges with their ground state (26 atoms, 24 k-points, further k-points of its own for the field's response, spin-polarised): 12 min on 32 vCPUs (Intel Xeon).", "Together these used 8.6 vCPU-hours."]}}